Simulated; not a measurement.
{"formula": "YbIn3", "space_group": "Pm-3m", "property": "the elastic constants, and the bulk, shear and Young's moduli, in a hybrid", "method": {"name": "small strains in a hybrid, starting from the crystal as relaxed in B3LYP", "program": "dft", "run_in": "B3LYP", "as_run": ["The DFT code strained the relaxed crystal in B3LYP. Its stresses are corrected for a coarse k-mesh by runs of r²SCAN. r²SCAN has next to no gap there, so a second coarse mesh checks that correction. With unscreened exchange a metal's shear constants may be further off."], "in_general": "The crystal is strained slightly along each independent direction, in the hybrid that relaxed it and its own magnetic order. Each cell's atoms are relaxed on a coarse k-mesh, and r²SCAN's change of stress on a fine one corrects for that, except in a magnetic or correlated insulator, or where a strain nearly closes r²SCAN's gap. The moduli are Hill's means at 0 K. The DFT code relaxes the crystal and each strained cell's atoms, and gives the stresses. Our own scripts combine them and fit the constants."}, "caution": "Some of these results are doubtful; see the notes after them.", "structure": {"cell": {"a": 4.799}, "sites": [["Yb", "1a", 0, 0, 0], ["In", "3c", 0, 0.5, 0.5]], "relaxed_in": "B3LYP", "starting_structure": "a measured one from the Crystallography Open Database"}, "values": {"bulk_modulus_in_GPa": 31, "shear_modulus_in_GPa": 18, "Young's_modulus_in_GPa": 45}, "notes_on_the_results": {"notes": ["The DFT code strained the relaxed crystal in B3LYP. Its stresses are corrected for a coarse k-mesh by runs of r²SCAN. r²SCAN has next to no gap there, so a second coarse mesh checks that correction. With unscreened exchange a metal's shear constants may be further off.", "Elastic constants in GPa (atoms relaxed under strains of about 2%): C₁₁ = 51.6, C₁₂ = 21.3, C₄₄ = 19.6.", "A polycrystal, by Hill's mean: bulk modulus 31.4 GPa, shear modulus 17.7 GPa, Young's modulus 44.7 GPa, Poisson's ratio 0.26.", "With 500 k-points on the coarse mesh in place of 256, the bulk and shear moduli are 30.0 and 17.6 GPa, and single strains' stiffnesses move by up to 7%.", "Held at B3LYP's lattice and not its own, and with its atoms relaxed, r²SCAN gives a bulk modulus of 25.7 GPa and a shear modulus of 19.0 GPa."], "on_the_method": {"caveats": ["With 500 k-points on the coarse mesh in place of 256, the bulk and shear moduli are 30.0 and 17.6 GPa, and single strains' stiffnesses move by up to 7%."]}}, "run_times": {"this_calculation": ["r²SCAN relaxation in a fixed cell for the elastic constants, 3 runs (4 atoms, 16×16×16 k-mesh, 1 step): 14 to 29 s each on 16 vCPUs, summing to 64 s.", "B3LYP relaxation in a fixed cell for the elastic constants, 2 runs (4 atoms, 256 k-points, 1 step): 38 s each on 16 vCPUs (AMD EPYC).", "r²SCAN single point for the elastic constants, 4 runs (4 atoms): from 6 s (256 k-points) to 10 s (500 k-points) on 4 vCPUs (AMD EPYC), summing to 31 s.", "r²SCAN single point for the elastic constants, 2 runs (4 atoms, 16×16×16 k-mesh): 14 to 16 s each on 16 vCPUs (AMD EPYC).", "B3LYP single point for the elastic constants, 2 runs (4 atoms, 500 k-points): 64 to 69 s each on 16 vCPUs (AMD EPYC).", "Together these used 83 vCPU-minutes."]}}